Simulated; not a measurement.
{"formula": "Ca4Al6O12(SO4)", "space_group": "I-4", "property": "Raman spectrum", "method": {"name": "harmonic modes at Γ, from force constants, Born charges and Raman tensors by perturbation theory in r²SCAN, with Placzek's formula for a powder's areas at 532 nm and 300 K, off resonance", "program": "The DFT code, with our own scripts for the modes, their symmetries and their areas", "known_error": "In our tests on 40 insulators, half of 110 measured Raman lines were met within 1.4%, and nine in ten within 7%; the line of largest area was the one that is measured strongest in 8 of 10 crystals (whose spectra we took from memory), and no efficiency was set against a measured one."}, "notes": ["Strongest means of largest area. Widths aren't calculated, and a narrow line may stand taller.", "Only a few kinds of bond are examined in naming a mode's motion, so it may also stretch others.", "Stability away from Γ wasn't calculated.", "The remaining notes are on the crystal's structure and ground state.", "The gap in r²SCAN is typically 20 to 30% too narrow, by our tests."], "structure": {"cell": {"a": 9.232, "c": 9.31}, "sites": [["Ca", "8g", 0.2032, 0.2689, 0.0317], ["Al", "2a", 0, 0, 0], ["Al", "2b", 0, 0, 0.5], ["Al", "8g", 0.0131, 0.2489, 0.7458], ["S", "2c", 0, 0.5, 0.25], ["O", "8g", 0.0156, 0.3697, 0.1585], ["O", "8g", 0.0283, 0.841, 0.9057], ["O", "8g", 0.0701, 0.1474, 0.5978], ["O", "8g", 0.1477, 0.663, 0.7008]], "relaxed_in": "r²SCAN", "starting_structure": "a calculated one from the Alexandria database"}, "values": {"lines_allowed_by_symmetry": 58, "strongest_line_cm-1": 1005, "strongest_line_percent_of_area": 30, "strongest_line_efficiency_1e-9_per_cm_per_sr": 19, "total_efficiency_1e-9_per_cm_per_sr": 62, "lines": [{"frequency_cm-1": 40, "symmetry": "E", "area_percent_of_strongest": null, "kinetic_energy_and_motion": "O 71%, Ca 20%"}, {"frequency_cm-1": 68, "symmetry": "E", "area_percent_of_strongest": 2, "kinetic_energy_and_motion": "O 77%"}, {"frequency_cm-1": 76, "symmetry": "A", "area_percent_of_strongest": 26, "kinetic_energy_and_motion": "O 59%, Ca 41%"}, {"frequency_cm-1": 87, "symmetry": "B", "area_percent_of_strongest": 1, "kinetic_energy_and_motion": "O 60%, Ca 28%"}, {"frequency_cm-1": 95, "symmetry": "E", "area_percent_of_strongest": 2, "kinetic_energy_and_motion": "O 47%, Ca 30%"}, {"frequency_cm-1": 101, "symmetry": "A", "area_percent_of_strongest": 7, "kinetic_energy_and_motion": "O 56%, Ca 27%, Al 17%"}, {"frequency_cm-1": 116, "symmetry": "B", "area_percent_of_strongest": "<1", "kinetic_energy_and_motion": "O 61%, Al 16%"}, {"frequency_cm-1": 138, "symmetry": "E", "area_percent_of_strongest": "<1", "kinetic_energy_and_motion": "O 65%, Ca 21%"}, {"frequency_cm-1": 182, "symmetry": "A", "area_percent_of_strongest": 14, "kinetic_energy_and_motion": "Ca 84%"}, {"frequency_cm-1": 184, "symmetry": "B", "area_percent_of_strongest": "<1", "kinetic_energy_and_motion": "Al 75%, O 25%"}, {"frequency_cm-1": 189, "symmetry": "A", "area_percent_of_strongest": 2, "kinetic_energy_and_motion": "O 83%"}, {"frequency_cm-1": 191, "symmetry": "B", "area_percent_of_strongest": 8, "kinetic_energy_and_motion": "Ca 85%"}, {"frequency_cm-1": 193, "symmetry": "E", "area_percent_of_strongest": 2, "kinetic_energy_and_motion": "O 57%, Ca 27%, Al 15%"}, {"frequency_cm-1": 211, "symmetry": "A", "area_percent_of_strongest": 2, "kinetic_energy_and_motion": "O 63%, Ca 29%"}, {"frequency_cm-1": 211, "symmetry": "B", "area_percent_of_strongest": 6, "kinetic_energy_and_motion": "Ca 82%"}, {"frequency_cm-1": 226, "symmetry": "E", "area_percent_of_strongest": 5, "kinetic_energy_and_motion": "Ca 52%, O 38%"}, {"frequency_cm-1": 237, "symmetry": "B", "area_percent_of_strongest": "<1", "kinetic_energy_and_motion": "Ca 44%, O 42%"}, {"frequency_cm-1": 246, "symmetry": "E", "area_percent_of_strongest": 2, "kinetic_energy_and_motion": "Ca 45%, O 43%"}, {"frequency_cm-1": 246, "symmetry": "A", "area_percent_of_strongest": 5, "kinetic_energy_and_motion": "Ca 52%, O 46%"}, {"frequency_cm-1": 279, "symmetry": "B", "area_percent_of_strongest": "<1", "kinetic_energy_and_motion": "O 81%"}, {"frequency_cm-1": 283, "symmetry": "A", "area_percent_of_strongest": "<1", "kinetic_energy_and_motion": "O 58%, Al 25%, Ca 17%"}, {"frequency_cm-1": 288, "symmetry": "E", "area_percent_of_strongest": "<1", "kinetic_energy_and_motion": "O 40%, Ca 31%, Al 29%"}, {"frequency_cm-1": 302, "symmetry": "A", "area_percent_of_strongest": "<1", "kinetic_energy_and_motion": "O 65%, Ca 17%, Al 17%"}, {"frequency_cm-1": 303, "symmetry": "E", "area_percent_of_strongest": "<1", "kinetic_energy_and_motion": "O 85%"}, {"frequency_cm-1": 324, "symmetry": "B", "area_percent_of_strongest": 1, "kinetic_energy_and_motion": "O 94%"}, {"frequency_cm-1": 394, "symmetry": "E", "area_percent_of_strongest": "<1", "kinetic_energy_and_motion": "O 55%, Al 42%"}, {"frequency_cm-1": 394, "symmetry": "B", "area_percent_of_strongest": "<1", "kinetic_energy_and_motion": "O 56%, Al 42%"}, {"frequency_cm-1": 398, "symmetry": "A", "area_percent_of_strongest": 1, "kinetic_energy_and_motion": "O 58%, Al 30%"}, {"frequency_cm-1": 401, "symmetry": "E", "area_percent_of_strongest": "<1", "kinetic_energy_and_motion": "O 48%, Al 40%"}, {"frequency_cm-1": 416, "symmetry": "B", "area_percent_of_strongest": 3, "kinetic_energy_and_motion": "O 75%, Al 18%"}, {"frequency_cm-1": 422, "symmetry": "E", "area_percent_of_strongest": 4, "kinetic_energy_and_motion": "O 71%, Al 20%"}, {"frequency_cm-1": 425, "symmetry": "A", "area_percent_of_strongest": 6, "kinetic_energy_and_motion": "O 98%; bends SO₄ groups"}, {"frequency_cm-1": 451, "symmetry": "A", "area_percent_of_strongest": 28, "kinetic_energy_and_motion": "O 88%"}, {"frequency_cm-1": 462, "symmetry": "A", "area_percent_of_strongest": "<1", "kinetic_energy_and_motion": "O 84%"}, {"frequency_cm-1": 463, "symmetry": "B", "area_percent_of_strongest": 1, "kinetic_energy_and_motion": "O 81%, Al 17%"}, {"frequency_cm-1": 472, "symmetry": "B", "area_percent_of_strongest": 13, "kinetic_energy_and_motion": "O 95%; bends SO₄ groups"}, {"frequency_cm-1": 505, "symmetry": "A", "area_percent_of_strongest": 8, "kinetic_energy_and_motion": "Al 66%, O 34%"}, {"frequency_cm-1": 515, "symmetry": "B", "area_percent_of_strongest": 8, "kinetic_energy_and_motion": "Al 61%, O 39%"}, {"frequency_cm-1": 524, "symmetry": "E", "area_percent_of_strongest": "<1", "kinetic_energy_and_motion": "Al 51%, O 49%"}, {"frequency_cm-1": 534, "symmetry": "A", "area_percent_of_strongest": 2, "kinetic_energy_and_motion": "O 54%, Al 46%"}, {"frequency_cm-1": 601, "symmetry": "B", "area_percent_of_strongest": 5, "kinetic_energy_and_motion": "O 72%, S 25%; bends SO₄ groups"}, {"frequency_cm-1": 624, "symmetry": "E", "area_percent_of_strongest": 14, "kinetic_energy_and_motion": "O 64%, Al 18%, S 17%; bends SO₄ groups"}, {"frequency_cm-1": 638, "symmetry": "E", "area_percent_of_strongest": 2, "kinetic_energy_and_motion": "Al 55%, O 39%"}, {"frequency_cm-1": 638, "symmetry": "B", "area_percent_of_strongest": "<1", "kinetic_energy_and_motion": "Al 71%, O 27%; stretches Al–O"}, {"frequency_cm-1": 686, "symmetry": "B", "area_percent_of_strongest": "<1", "kinetic_energy_and_motion": "Al 71%, O 29%; stretches Al–O"}, {"frequency_cm-1": 690, "symmetry": "E", "area_percent_of_strongest": "<1", "kinetic_energy_and_motion": "Al 71%, O 29%; stretches Al–O"}, {"frequency_cm-1": 816, "symmetry": "B", "area_percent_of_strongest": "<1", "kinetic_energy_and_motion": "O 74%, Al 26%; stretches Al–O"}, {"frequency_cm-1": 849, "symmetry": "E", "area_percent_of_strongest": 1, "kinetic_energy_and_motion": "O 74%, Al 26%; stretches Al–O"}, {"frequency_cm-1": 857, "symmetry": "B", "area_percent_of_strongest": "<1", "kinetic_energy_and_motion": "O 78%, Al 22%; stretches Al–O"}, {"frequency_cm-1": 882, "symmetry": "A", "area_percent_of_strongest": "<1", "kinetic_energy_and_motion": "O 77%, Al 23%; stretches Al–O"}, {"frequency_cm-1": 886, "symmetry": "E", "area_percent_of_strongest": "<1", "kinetic_energy_and_motion": "O 75%, Al 25%; stretches Al–O"}, {"frequency_cm-1": 900, "symmetry": "A", "area_percent_of_strongest": "<1", "kinetic_energy_and_motion": "O 81%, Al 19%; stretches Al–O"}, {"frequency_cm-1": 921, "symmetry": "B", "area_percent_of_strongest": "<1", "kinetic_energy_and_motion": "O 86%; stretches Al–O"}, {"frequency_cm-1": 950, "symmetry": "A", "area_percent_of_strongest": "<1", "kinetic_energy_and_motion": "O 83%, Al 16%; stretches Al–O"}, {"frequency_cm-1": 950, "symmetry": "E", "area_percent_of_strongest": "<1", "kinetic_energy_and_motion": "O 78%, Al 22%; stretches Al–O"}, {"frequency_cm-1": 1005, "symmetry": "A", "area_percent_of_strongest": 100, "kinetic_energy_and_motion": "O 100%; stretches S–O symmetrically"}, {"frequency_cm-1": 1118, "symmetry": "B", "area_percent_of_strongest": 12, "kinetic_energy_and_motion": "O 56%, S 44%; stretches S–O antisymmetrically"}, {"frequency_cm-1": 1123, "symmetry": "E", "area_percent_of_strongest": 32, "kinetic_energy_and_motion": "O 56%, S 44%; stretches S–O antisymmetrically"}], "optical_modes_by_where_symmetry_allows_them": {"Raman": "18A", "Raman and infrared": "20B + 20E"}, "mean_electronic_permittivity": 2.47}, "ground_state": {"method": "r²SCAN", "program": "dft", "energy_above_hull_meV_per_atom": 18, "magnetic_order": "none"}, "notes_on_the_results": {"notes": ["Its lines under 50 cm⁻¹ aren't counted among the strongest, in the shares or in the efficiencies. They lie close to the laser's own line, and their areas go nearly as the inverse square of an unsure frequency. As calculated, and in percent of the strongest line above 50 cm⁻¹, the area is under 1 at 40 cm⁻¹.", "In the vibration at 1005 cm⁻¹, with the largest move of an atom taken as 0.1 Å, the first-order changes of length include +0.10 Å for S–O (1.48 Å long) and −0.08 to 0.00 Å for Ca–O (2.29 to 2.64 Å long, and changing most at 2.29).", "For the three strongest lines above 50 cm⁻¹, the sites with at least 15% of the kinetic energy are: O1 (100%) in the A line at 1005 cm⁻¹; O1 (56%) and S (44%) in the E line at 1123 cm⁻¹; O4 (38%), O3 (29%) and O2 (21%) in the A line at 451 cm⁻¹. An element's sites are numbered in the structure's order.", "Polar modes are given at their transverse frequencies, with only the Raman area that is scattered within about 15 cm⁻¹ of those. Their longitudinal and oblique waves scatter at other frequencies, up to 1151 cm⁻¹, and are left out of the lines, the total and the shares.", "The remaining notes are on the crystal's structure and ground state.", "Another structure of this formula, one from the Materials Project in space group Aem2, lies 8 meV per atom below the crystal."]}, "run_times": {"this_property": ["r²SCAN DFPT Γ-point phonons, permittivity and Born charges with their ground state (27 atoms, 3×3×3 k-mesh, further k-points of its own for the field's response): 2.0 min on 16 vCPUs (Intel Xeon).", "r²SCAN DFPT Raman tensors and χ⁽²⁾ with their ground state (27 atoms, 2×2×2 k-mesh, 3×3×3 k-mesh for the density and further k-points of its own for the field's response): 58 s on 16 vCPUs (Intel Xeon).", "Together these used 48 vCPU-minutes."]}}